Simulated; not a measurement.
{"formula": "Pu2Cl5", "space_group": "C2/c", "property": "a calculation that gave no result", "of": {"calculation": "the phonons' Boltzmann equation", "settings": {"functional": "r2SCAN", "temperature": 300, "grain": 100}}, "method": {"name": "the phonons' Boltzmann equation, for the crystal as relaxed in r²SCAN+rVV10", "program": "dft"}, "notes": ["The remaining notes are on the crystal's structure and ground state.", "A partly filled 5f shell has several states in r²SCAN, and a calculation can end in one that is up to 0.1 eV per atom above the lowest, with another gap and another ranking of the magnetic orders. In our tests, r²SCAN put plutonium's dihalides, Pu₂Cl₅ and Pu₂Br₅ 50 to 150 meV per atom below mixtures of the metal and the trihalide. That is doubtful, since a study of the phase diagram of Pu and PuCl₃ found no lower chloride (Los Alamos report LADC-5728).", "r²SCAN puts the filled 5f levels of plutonium too high and the empty ones too low, so the real gap may be much wider than r²SCAN's, as it was by 1.5 to 2 eV in our tests of three dioxides.", "r²SCAN+rVV10 can choose the wrong magnetic order, or give one to a crystal that really has none."], "caution": "The crystal's structure or ground state is in some doubt; see the notes after the results.", "structure": {"cell": {"a": 15.157, "b": 6.415, "c": 7.323, "beta": 97.52}, "sites": [["Pu", "8f", 0.1143, 0.2255, 0.0805], ["Cl", "4e", 0, 0.9252, 0.25], ["Cl", "8f", 0.0851, 0.3742, 0.4304], ["Cl", "8f", 0.2186, 0.0793, 0.8117]], "relaxed_in": "r²SCAN+rVV10", "starting_structure": "a calculated one from the Open Quantum Materials Database"}, "ground_state": {"method": "r²SCAN+rVV10", "program": "dft", "energy_above_hull_meV_per_atom": 0, "magnetic_order": "ferromagnetic"}, "notes_on_the_results": {"notes": ["The conductivity isn't settled, since in 1 of the first 2 pairs of displaced supercells the electrons settled with other magnetic moments than the crystal's at rest.", "The remaining notes are on the crystal's structure and ground state.", "The ground state's moments on plutonium are the spins alone, without the orbital moments that spin–orbit coupling brings. The real moments on plutonium, and their order, may be quite different, or they may vanish."]}, "run_times": {"this_calculation": ["Drawing of randomly displaced supercells: 2 s on 4 vCPUs (Intel Xeon).", "r²SCAN+rVV10 single point, with its SCF unconverged, 4 runs (spin-polarised): from 35 min (42 atoms, 3×3×3 k-mesh) to 47 min (70 atoms, 12 k-points) on 16 vCPUs (Intel Xeon), summing to 2.6 h.", "r²SCAN+rVV10 single point, unfinished, 2 runs (70 atoms, 12 k-points, spin-polarised): 6.3 h each on 32 vCPUs (Intel Xeon).", "r²SCAN+rVV10 single point, 2 runs (42 atoms, 3×3×3 k-mesh, spin-polarised): 98 min to 1.8 h each on 32 vCPUs (Intel Xeon).", "Together these used 550 vCPU-hours."]}}